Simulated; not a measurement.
{"formula": "Ba2Pd6PtGe", "space_group": "C2/m", "property": "Bader charges", "method": {"name": "r²SCAN, with Bader's analysis of the density", "program": "our DFT code", "known_error": "In our tests on over 100 crystals, our DFT code's and VASP's mean charges of an element differed by 0.01 e in the median, and by about 0.3 e at most, in perchlorates, where our DFT code's match a calculation with all the electrons."}, "notes": ["Sites are numbered by element in the order of the structure's list, and are given only where an element's atoms differ by 0.05 e or more.", "A Bader charge is not an oxidation state: in a salt it's usually smaller, and in an alloy it also counts how the atoms share the space.", "Our own script averages the atoms' charges, and gives any maximum of the density on a bond between two like atoms of a non-metal or metalloid to those atoms.", "Electrons between the atoms, as in an electride, count as an atom's unless the density has a maximum there.", "The values leave out spin–orbit coupling."], "structure": {"cell": {"a": 12.128, "b": 5.505, "c": 8.631, "beta": 130.93}, "sites": [["Ba", "4i", 0.2676, 0, 0.8131], ["Pd", "4i", 0.2522, 0, 0.3975], ["Pd", "8j", 0.0149, 0.2488, 0.2795], ["Pt", "2a", 0, 0, 0], ["Ge", "2d", 0, 0.5, 0.5]], "relaxed_in": "r²SCAN", "starting_structure": "a calculated one from the Alexandria database"}, "values": {"mean_charges_e": {"Ba": 1.33, "Pd": -0.38, "Pt": -0.72, "Ge": 0.34}, "charges_of_unlike_sites_e": {"Pd1": -0.3, "Pd2": -0.42}, "mean_basin_volumes_Å3": {"Ba": 25.7, "Pd": 20.8, "Pt": 25.1, "Ge": 16.5}}, "ground_state": {"method": "r²SCAN", "program": "our DFT code", "energy_above_hull_meV_per_atom": 48, "magnetic_order": "none"}, "run_times": {"this_property": ["Our DFT code, r²SCAN single point with Bader charges (10 atoms, 486 k-points): 19 s on 16 vCPUs (AMD EPYC)."]}}